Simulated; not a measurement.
{"formula": "KScP2O7", "space_group": "P2_1/c", "property": "band gap under pressure", "method": {"name": "r²SCAN, from cells of slightly less and more volume with the shape and atoms relaxed, at 0 K", "program": "dft", "known_error": "In our tests of r²SCAN on nine mostly stiff crystals without moments, the gap's dE/d ln V was on average 1.0 eV from the measured one and its dE/dP 7 meV per GPa, though a soft crystal's error per GPa can be many times that."}, "notes": ["The remaining notes are on the crystal's structure and ground state.", "The gap in r²SCAN is typically 20 to 30% too narrow, by our tests."], "caution": "Some of these results are doubtful; see the notes after them.", "structure": {"cell": {"a": 7.455, "b": 10.42, "c": 8.399, "beta": 106.5}, "sites": [["K", "4e", 0.1753, 0.177, 0.0584], ["Sc", "4e", 0.2344, 0.5986, 0.2585], ["P", "4e", 0.1332, 0.5982, 0.8251], ["P", "4e", 0.443, 0.6395, 0.6919], ["O", "4e", 0.0073, 0.0041, 0.2208], ["O", "4e", 0.0777, 0.7307, 0.7506], ["O", "4e", 0.1428, 0.5924, 0.0058], ["O", "4e", 0.325, 0.6112, 0.5166], ["O", "4e", 0.3406, 0.5668, 0.8125], ["O", "4e", 0.3632, 0.0809, 0.7678], ["O", "4e", 0.4547, 0.7193, 0.2401]], "relaxed_in": "r²SCAN", "starting_structure": "a measured one from the Crystallography Open Database"}, "values": {"gap_slope_with_pressure_meV_per_GPa": null, "gap_slope_with_log_volume_eV": null, "least_direct_gap_slope_with_log_volume_eV": -1.22, "hydrostatic_bulk_modulus_GPa": 42.3}, "ground_state": {"method": "r²SCAN", "program": "dft", "energy_above_hull_meV_per_atom": 0, "band_gap_eV": 5.61, "magnetic_order": "none"}, "notes_on_the_results": {"notes": ["With 2% less and more volume (steps of 0.02 in ln V), and the shape and atoms relaxed, the pressure changes by +0.88 and −0.81 GPa, which is a bulk modulus of 42.3 GPa. Each 1% of volume changes a by 0.55%, b by 0.24% and c by 0.26%, and the angles too.", "The r²SCAN gap changes by +26 meV when squeezed and by −35 meV when stretched. Those make no single slope, as the bottom of the conduction bands moves to another k-point when squeezed. The squeezed side alone gives a dE/d ln V of −1.32 eV and the stretched side −1.77, and neither counts as a result.", "The least direct gap changes by +24 meV when squeezed and by −25 meV when stretched, so its dE/d ln V is −1.22 eV and its dE/dP is 28.7 meV per GPa."]}, "run_times": {"this_property": ["r²SCAN relaxation in a fixed cell, 7 runs (44 atoms, 60 k-points): from 25 s (4 steps) to 90 s (7 steps) on 16 vCPUs, summing to 5.5 min.", "r²SCAN single point with band energies, 3 runs (44 atoms, 20 k-points, bands at 58 k-points): 16 to 18 s each on 16 vCPUs (AMD EPYC), summing to 52 s.", "Together these used 1.7 vCPU-hours."]}}